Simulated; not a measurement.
{"formula": "ZnS2O6·6H2O", "space_group": "P-1", "property": "lattice thermal conductivity", "of": {"temperature_K": 300}, "method": {"name": "the phonons' Boltzmann equation with three-phonon, four-phonon and isotope scattering, and wave-like tunnelling between branches, on forces from r²SCAN+rVV10", "program": "The DFT code, phono3py 4.13 and FourPhonon 1.3, with our own scripts for the force constants", "known_error": "In our tests near 300 K, some in PBEsol, crystals that were too anharmonic for this method or had imaginary modes came out at 0.3 to 4 times the measured value."}, "notes": ["The crystal is taken as perfectly ordered, and any mixing of its elements on one kind of site, as in a solid solution, would usually lower the conductivity, and greatly if their masses differ widely.", "An element's sites are numbered in the order in which the structure lists them.", "Wavevectors q are in the reciprocal axes of the conventional cell.", "The remaining notes are on the crystal's structure and ground state.", "In a crystal of molecules, the gap in r²SCAN+rVV10 was typically 35 to 45% narrower than by G₀W₀ in our tests."], "caution": "Some of these results are doubtful; see the notes after them.", "structure": {"cell": {"a": 6.299, "b": 6.761, "c": 6.663, "alpha": 101.69, "beta": 94.69, "gamma": 95.03}, "sites": [["Zn", "1a", 0, 0, 0], ["H", "2i", 0.075, 0.4121, 0.1732], ["H", "2i", 0.1919, 0.8467, 0.301], ["H", "2i", 0.1709, 0.6652, 0.8417], ["H", "2i", 0.193, 0.0797, 0.3963], ["H", "2i", 0.2977, 0.1402, 0.8044], ["H", "2i", 0.4017, 0.156, 0.0277], ["S", "2i", 0.5057, 0.5461, 0.3547], ["O", "2i", 0.0354, 0.6956, 0.8953], ["O", "2i", 0.123, 0.9679, 0.2899], ["O", "2i", 0.2919, 0.6023, 0.3065], ["O", "2i", 0.3031, 0.0695, 0.9183], ["O", "2i", 0.3248, 0.285, 0.6048], ["O", "2i", 0.4421, 0.6333, 0.7871]], "relaxed_in": "r²SCAN+rVV10", "starting_structure": "a calculated one from the Materials Project"}, "values": {"conductivity_W_per_m_K": null}, "ground_state": {"method": "r²SCAN+rVV10", "program": "dft", "energy_above_hull_meV_per_atom": 34, "magnetic_order": "none"}, "notes_on_the_results": {"notes": ["The conductivity isn't settled, since at 300 K the calculated widths of its phonons are on average 58.7% of their frequencies, counting none as over 100%, and we trust this perturbation theory only up to 8%. Without four-phonon scattering, whose calculated rates are unsure once they are so high, the mean width would be 11.3%. The fitted force constants give no imaginary phonon.", "Much of the heat would pass by tunnelling between modes, which this method overestimates in a crystal of weakly bound layers, chains or molecules. The solution itself came to 2.65 W/(m K), as a mean over directions. That and the figures below may be far off, and count as no values. In our tests, crystals that were too anharmonic mostly came out at 0.4 to 0.9 times their measured conductivities, but CuI at 4 times. The force constants were fitted to the forces in 142 randomly displaced supercells, with Born charges found by perturbation theory with r²SCAN.", "By direction, the solution came to 2.96 W/(m K) along a, 2.84 along b and 1.92 along c, and its principal values are 1.77, 3.04 and 3.13. The lowest lies 19° from c. The lowest isn't settled, since much of it is tunnelling between modes, which this method overestimates across weakly bound layers or chains. The middle principal value, 3.04, may be too high, since 98% of it is tunnelling between modes, which this method overestimates across weakly bound chains or molecules.", "The heat capacity is 2.20 MJ/(m³ K). In displacements as large as classical thermal motion's, the cubic forces are 18% of the harmonic ones. The strongest bonds set that figure, which says little of a loosely held atom. Over all the modes, most of which carry little heat, the phonons' widths are on average 58.7% of their frequencies, and would be 11.3% without four-phonon scattering. Four-phonon collisions make 64% of the scattering of those that carry the heat.", "Half of the heat is carried by phonons below 48 cm⁻¹, and nine tenths below 227, in a spectrum that reaches 3685 and whose widest gap runs from 1656 to 3526. Half is carried by free paths of over 0.56 nm, in modes that hold 1.3% of the heat capacity. Half is carried by phonons that are faster than 2.0 km/s, and half by those that live longer than 0.29 ps. These medians follow whichever modes still carry the heat, so more scattering can raise them.", "By frequency, in steps of 50 cm⁻¹ from zero, the shares of the heat are 52, 22, 8, 4, 6 and 3%, with 5% above 300. By branch, counted from the lowest at each wavevector, the first 6 carry 10, 30, 11, 8, 4 and 4%, and the other 75 together 32%.", "These are the 8 modes with the largest shares of the heat on this mesh of 245 wavevectors, each with its number of equivalent wavevectors, its frequency, speed and lifetime, and their joint share: branch 2 at q = (0, 0, 1/7), ×2, 20 cm⁻¹, 3.4 km/s, 2.6 ps, 5.5%; branch 2 at q = (0, 1/5, −1/7), ×2, 23 cm⁻¹, 2.3 km/s, 3.5 ps, 4.5%; branch 2 at q = (0, 1/5, 0), ×2, 26 cm⁻¹, 2.9 km/s, 1.5 ps, 3.2%; branch 3 at q = (0, 0, 1/7), ×2, 30 cm⁻¹, 4.6 km/s, 0.84 ps, 3.2%; branch 2 at q = (1/7, 0, 0), ×2, 18 cm⁻¹, 2.5 km/s, 1.9 ps, 2.4%; branch 4 at q = (0, 1/5, 0), ×2, 48 cm⁻¹, 4.6 km/s, 0.41 ps, 2.3%; branch 2 at q = (1/7, −1/5, 0), ×2, 26 cm⁻¹, 3.3 km/s, 0.64 ps, 1.6%; branch 1 at q = (1/7, 0, 0), ×2, 10 cm⁻¹, 2.7 km/s, 1.1 ps, 1.5%. The modes nearest Γ also stand for the longer waves that the mesh misses, so their shares, and those of the lowest frequencies, depend on the mesh. The four-phonon rates are sampled at random, so the lifetime and share of a mode that is scattered mostly that way can be far off.", "It would be 10% higher without four-phonon scattering, the same with one isotope of each element, and the same by relaxation times, which treat every collision as resisting the flow. Tunnelling between modes gives 96% of it, or 2.5 W/(m K), which is left out of the shares of the heat above. In grains of 100 nm, whose walls scatter every phonon, it is 2.64 W/(m K), or 100% as much. That includes 2.5 W/(m K) of tunnelling, which was calculated again with the walls' scattering added to the modes' widths. Of the heat in those grains, tunnelling aside, half is carried below 48 cm⁻¹ and nine tenths below 231, and the lowest three branches carry 51%. Tunnelling isn't calculated again for the mean values without four-phonon scattering and with one isotope of each element, but is held at 2.5 W/(m K).", "By the fitted force constants, the lowest optical mode at Γ is 46 cm⁻¹, with 83% of its kinetic energy on O (31% on O5 and 28% on O3) and 16% on S; and the lowest mode of the waves that double the cell, at q = (0, 1/2, 0), is 15 cm⁻¹, with 75% of its kinetic energy on O (24% on O3 and 21% on O5) and 14% on S. Under 40 cm⁻¹ the fit can be off by tens of cm⁻¹, and can hide a weak instability. A mode can be low because its atoms are heavy, so these shares needn't show which atom is held most loosely.", "At 300 K its phonons are strongly damped. Heat then also shifts their frequencies, which is left out, and can change the value by a third or more. The widths and the four-phonon share may be too high, and the conductivity too low, since the crystal has stiff bonds, with phonons up to 3685 cm⁻¹, and where such bonds swing, as in a molecular ion, this method can overstate four-phonon scattering. Hydrogen's zero-point motion is large, and its effect on the force constants is left out. In our test, r²SCAN gave LiH 1.5 times its measured conductivity, and NaH 3 times a pressed pellet's.", "In its harmonic spectrum, by frozen waves, a mode at Γ or on the zone's boundary is too soft, beside the calculation's noise, to be sure of its frequency or that it's real."]}, "run_times": {"this_property": ["Drawing of randomly displaced supercells: 7 s on 4 vCPUs (AMD EPYC).", "r²SCAN+rVV10 single point, 146 runs: from 4 s (81 atoms, 4 k-points) to 41 s (135 atoms, 2×2×2 k-mesh) on 16 vCPUs, summing to 30 min.", "r²SCAN DFPT permittivity and Born charges with their ground state (27 atoms, 36 k-points, further k-points of its own for the field's response): 16 s on 16 vCPUs (Intel Xeon).", "phono3py and FourPhonon, phonon Boltzmann transport with three-phonon scattering and randomly sampled four-phonon processes, after a fit of force constants to given forces (27 atoms, 245 three-phonon q-points): 25 min on 16 vCPUs (AMD EPYC).", "Together these used 15 vCPU-hours."]}}